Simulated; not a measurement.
{"formula": "MgAlSi", "space_group": "Pnma", "property": "surface energy and work function", "of": {"face": "(0 0 1)", "termination": "Mg, with Si at 0.42 Å beneath it as cut"}, "method": {"name": "r²SCAN on a slab", "program": "dft", "known_error": "In our r²SCAN tests, work functions were 0.2 eV too low on average and up to 0.7 (37 faces of 16 crystals), and five elements' mean surface energies within 21% of measurement; compounds' are untested."}, "notes": ["The surface stress is rough: in our test on one face of a metal, it went from 0.8 to 1.9 N/m with the mesh and the thickness.", "The cut breaks 15.2 Mg–Al (3.10 Å), 15.2 Mg–Si (2.91 Å) and 7.6 Al–Si (2.61 Å) bonds per nm², besides 7.6 Mg–Al (3.22 Å) contacts, for the two new faces together.", "The slab is bare and stoichiometric. A learned potential (PET-OMat) chose its cut and starting positions, from which r²SCAN relaxed it. A reconstruction may have been missed, and no other thickness was tried."], "structure": {"cell": {"a": 6.566, "b": 3.998, "c": 8.003}, "sites": [["Mg", "4c", 0.038, 0.25, 0.1743], ["Al", "4c", 0.1392, 0.25, 0.5674], ["Si", "4c", 0.2586, 0.25, 0.8783]], "relaxed_in": "r²SCAN", "starting_structure": "a calculated one from the Materials Project", "slab": {"atoms": 24, "thickness_A": 16.0, "surface_cell": {"a": 4.0, "b": 6.57, "gamma": 90.0}}}, "values": {"surface_energy_J_per_m2": 0.72, "work_function_eV": 3.77, "tensile_surface_stress_averaged_over_directions_N_per_m": 0.3, "outer_atoms_move_out_from_slab_middle_A": {"Mg": -0.2}}, "ground_state": {"method": "r²SCAN", "program": "dft", "energy_above_hull_meV_per_atom": 77, "magnetic_order": "none"}, "run_times": {"this_property": ["The learned potential PET-OMat, first guess at the structure, which DFT may not use (12 atoms): 12 s on 4 vCPUs (AMD EPYC).", "The learned potential PET-OMat, screening and relaxations of candidate slabs, 3 runs (at most 112 atoms): from 49 s (1 face) to 3.6 min (13 faces) on 16 vCPUs (AMD EPYC), summing to 5.7 min.", "r²SCAN relaxation in a fixed cell, 3 runs (cell with vacuum, 5 steps): from 22 s (24 atoms, 50 k-points) to 34 s (36 atoms, 40 k-points) on 16 vCPUs (AMD EPYC), summing to 86 s.", "r²SCAN single point, 6 runs: from 10 s (12 atoms, 980 k-points) to 50 s (36 atoms, 84 k-points, cell with vacuum) on 16 vCPUs (AMD EPYC), summing to 2.4 min.", "Together these used 2.6 vCPU-hours.", "These runs were for 3 cuts of its faces together."]}}